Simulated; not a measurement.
{"formula": "GaAs", "crystal": "GaAs", "space_group": "F-43m", "property": "how much a point defect lowers the lattice thermal conductivity", "of": {"defect": "Gd on Ga's site", "site": "4a (0, 0, 0)", "charge": 0, "unpaired_electrons": 0, "guest's_distance_from_that_site_in_r²SCAN_Å": 0.0, "masses_amu": {"Gd": 157.2, "Ga": 69.7}, "1e20_per_cm3_as_percent_of_the_atoms": 0.23}, "series": ["Defects on Ga's site in GaAs, at a charge of 0, as scatterers of heat", "Gd on Ga's site in GaAs, at each charge, as a scatterer of heat", "Gd on Ga's site in different crystals, at a charge of 0, as a scatterer of heat"], "method": {"programs": "VASP 6.6.1 for the forces, phono3py 4.13 for three-phonon scattering and the Boltzmann equation, FourPhonon 1.3 for four-phonon scattering, and our own scripts for the sum over the three lowest branches, isotope scattering (by Tamura's formula), relaxations, force constants and T-matrix", "steps": ["The defect's spin and starting structure were taken from a separate search of ours in VASP, among several structures.", "It was relaxed in r²SCAN in supercells of 64 and 216 sites, and from r²SCAN's structure in HSE06 and in PBEsol in 64, each at that method's own lattice constants. Since one k-point can distort a defect in the small supercell, r²SCAN relaxed it there with 4 symmetric ones, and the force that one alone then leaves was taken out of the other two methods' relaxations. Its distances and stretching constants are given for the large supercell in r²SCAN, and for the small one in the other two.", "In each of those, force constants were calculated for the guest and its first neighbours, and for any far-moved or spin-bearing atoms and their neighbours, by moves of ±0.02 Å, with symmetry used for equivalent atoms. In r²SCAN's small supercell that was done for the nearest 17 atoms, out to about the second neighbours, and every method takes the outer ones' part from there. HSE06 and PBEsol take the change from the small supercell to the large one from r²SCAN. Further out, to about 11 Å, the change in the force constants comes from the defect's strain and the pure crystal's third-order constants.", "Each phonon's rate of scattering is the T-matrix's, which holds to all orders for one defect in an endless crystal (after Mingo and others, 2010). It's averaged over the defect's orientations, multiplied by the concentration, and added to the phonon's other rates. A rate that is given for a frequency is a weighted mean over the phonons within about 12% of it, each scaled to it as the fourth power (or within about 20% and as the square, for the pure crystal's). So near a sharp resonance it can be far from the rate at that very frequency. Mass and bonds interfere, so their separate parts don't add up to the whole. A resonance here is a frequency at which one scattering channel's phase shift rises through an odd multiple of π/2, where that channel scatters as strongly as it can. It may be sharp or very broad, and is counted only if the shift goes on by at least 0.1π before it falls back. The shifts are found with the crystal's spectrum smoothed over about 0.2% of its highest frequency, so a resonance that needs a sharper feature of that spectrum, such as a flat band's edge, isn't counted. In 200 tests on coarser grids of frequencies and wavevectors, 96% gave the same result within 3%. In the others the lowest resonance moved by up to 60%, or was found on only one grid.", "The pure crystal was relaxed in each method, at 0 K and with no thermal expansion. HSE06's was relaxed in r²SCAN with the hybrid's change in the forces and stress added, as found in a supercell of 64 atoms.", "Its harmonic force constants come from moving each atom by ±0.02 Å, in r²SCAN in a supercell of 216 atoms. HSE06's and PBEsol's are those, plus the method's own difference from r²SCAN in 64 atoms. Each supercell has one k-point, away from Γ, and a cutoff of 420 eV. The host's Ga has its d shell in the PAW core. The dipoles' long-range part has VASP's Born charges in PBEsol, and the electronic permittivity in r²SCAN from our DFT code. It's multiplied by 1.01 in HSE06 and 0.88 in PBEsol, as fitted to their distant force constants.", "Its third- and fourth-order constants were fitted to the forces in small, randomly shaken supercells, in r²SCAN and in PBEsol. HSE06 has no fit of its own. It takes r²SCAN's, with the third order multiplied by 1.03, the ratio of the two methods' cubic forces in one shaken supercell.", "The conductivity is the lattice's alone, with three-phonon, four-phonon and natural isotope scattering, and is a mean over directions unless one is named. Relaxation times were summed over a mesh of 29,791 wavevectors, except in the three lowest branches, which our own script summed over 6,000 distinct ones that crowd towards Γ. There the three- and four-phonon rates are interpolated, with the three-phonon ones near Γ calculated on meshes two and four times as fine. For longer waves than were calculated, both are taken to fall as the square of the frequency. What the full solution of the Boltzmann equation adds to the relaxation times' result was taken from a mesh of 9,261 wavevectors, and the tunnelling between branches was added."], "known_error": "This method missed our pass mark against measurements at 300 K. For 11 impurities that give few free carriers, r²SCAN's added thermal resistivity is typically off by a factor of 1.6, either way, where the mark was 1.5. The worst three are off by 2.5 to 3, and the conductivity itself typically by 22%. Of 21 pairs of their samples that differ clearly, 15 are in the right order. A twelfth impurity gave no result. The change in the force constants is cut off beyond the nearest atoms, in every method alike. Against r²SCAN's own forces for a frozen sound wave, on ten dopants, that put the bonds' part of the scattering off by about 10% in the middle of the acoustic band, and by a typical factor of 1.5 (2.7 at worst) at the lowest frequencies tested, either way. Against published calculations of 12 defects, r²SCAN's added resistivity is within 40% for nine. For three shallow dopants it's about two to four times smaller than theirs, which we haven't explained."}, "results": {"r²SCAN": {"mean_conductivity_at_300_K_W_per_m_K": {"pure": 43.2, "1e17 per cm³": 42.9, "1e18 per cm³": 41.2, "1e19 per cm³": 34.1, "1e20 per cm³": 20.1, "1e21 per cm³": 8.48}, "defects_per_cm3_that_lower_it_by": {"a tenth": 2.9e+18, "half": 8e+19}, "with_1e20_defects_per_cm3": {"fall_at_300_K_percent": 53, "added_thermal_resistivity_at_300_K_m_K_per_kW": 27, "conductivity_at_300_K_with_part_of_the_scattering_W_per_m_K": {"the change of mass alone": 30.3, "the change of the bonds alone": 21.9}, "other_conductivities_W_per_m_K": {"at 200 K": {"pure": 70.5, "with_defects": 27.4}, "at 400 K": {"pure": 30.7, "with_defects": 16.0}, "at 600 K": {"pure": 19.0, "with_defects": 11.4}, "with boundaries that limit free paths to 20 nm, at 300 K": {"pure": 7.19, "with_defects": 5.36}, "with boundaries that limit free paths to 100 nm, at 300 K": {"pure": 16.6, "with_defects": 9.59}, "with boundaries that limit free paths to 1000 nm, at 300 K": {"pure": 31.2, "with_defects": 14.1}}, "below_which_half_of_the_heat_is_carried_by_relaxation_times_at_300_K": {"frequency_THz": {"pure": 1.8}, "free_path_nm": {"pure": 190}}, "mean_scattering_rates_of_phonons_at_300_K_per_ns": {"0.5 THz": {"by_the_defects": 0.22, "by_their_mass_alone": 0.019, "by_their_bonds_alone": 0.19, "in_the_pure_crystal": 2.2}, "1 THz": {"by_the_defects": 13, "by_their_mass_alone": 0.46, "by_their_bonds_alone": 5.5, "in_the_pure_crystal": 4.8}, "1.5 THz": {"by_the_defects": 90, "by_their_mass_alone": 6.8, "by_their_bonds_alone": 200, "in_the_pure_crystal": 9.0}, "2 THz": {"by_the_defects": 100, "by_their_mass_alone": 47, "by_their_bonds_alone": 110, "in_the_pure_crystal": 30}, "3 THz": {"by_the_defects": 55, "by_their_mass_alone": 19, "by_their_bonds_alone": 48, "in_the_pure_crystal": 49}, "4 THz": {"by_the_defects": 6.7, "by_their_mass_alone": 5.5, "by_their_bonds_alone": 4.3, "in_the_pure_crystal": 85}}}, "lowest_resonance": {"frequency_THz": 1.3}, "the_guest's_neighbours": [{"to": "4 As", "distance_Å": 2.73, "stretching_constant_eV_per_Å2": 7.4}], "Ga's_neighbours_in_the_pure_crystal": [{"to": "4 As", "distance_Å": 2.46, "stretching_constant_eV_per_Å2": 5.9}], "principal_stiffnesses_against_moving_that_atom_alone_eV_per_Å2": {"Gd": [10.6, 10.6, 10.6], "Ga in the pure crystal": [9.6, 9.6, 9.6]}}, "HSE06": {"mean_conductivity_at_300_K_W_per_m_K": {"pure": 46.9, "1e17 per cm³": 46.6, "1e18 per cm³": 44.7, "1e19 per cm³": 36.7, "1e20 per cm³": 21.6, "1e21 per cm³": 9.02}, "defects_per_cm3_that_lower_it_by": {"a tenth": 2.7e+18, "half": 7.6e+19}, "with_1e20_defects_per_cm3": {"fall_at_300_K_percent": 54, "added_thermal_resistivity_at_300_K_m_K_per_kW": 25, "conductivity_at_300_K_with_part_of_the_scattering_W_per_m_K": {"the change of mass alone": 32.5, "the change of the bonds alone": 23.6}, "other_conductivities_W_per_m_K": {"at 200 K": {"pure": 76.5, "with_defects": 29.3}, "at 400 K": {"pure": 33.4, "with_defects": 17.2}, "at 600 K": {"pure": 20.8, "with_defects": 12.3}, "with boundaries that limit free paths to 20 nm, at 300 K": {"pure": 7.42, "with_defects": 5.52}, "with boundaries that limit free paths to 100 nm, at 300 K": {"pure": 17.3, "with_defects": 9.99}, "with boundaries that limit free paths to 1000 nm, at 300 K": {"pure": 33.3, "with_defects": 14.8}}, "below_which_half_of_the_heat_is_carried_by_relaxation_times_at_300_K": {"frequency_THz": {"pure": 1.8}, "free_path_nm": {"pure": 220}}, "mean_scattering_rates_of_phonons_at_300_K_per_ns": {"0.5 THz": {"by_the_defects": 0.2, "by_their_mass_alone": 0.018, "by_their_bonds_alone": 0.17, "in_the_pure_crystal": 1.9}, "1 THz": {"by_the_defects": 10, "by_their_mass_alone": 0.42, "by_their_bonds_alone": 4.6, "in_the_pure_crystal": 4.4}, "1.5 THz": {"by_the_defects": 110, "by_their_mass_alone": 5.8, "by_their_bonds_alone": 170, "in_the_pure_crystal": 7.9}, "2 THz": {"by_the_defects": 99, "by_their_mass_alone": 48, "by_their_bonds_alone": 110, "in_the_pure_crystal": 27}, "3 THz": {"by_the_defects": 56, "by_their_mass_alone": 19, "by_their_bonds_alone": 49, "in_the_pure_crystal": 50}, "4 THz": {"by_the_defects": 6.5, "by_their_mass_alone": 4.9, "by_their_bonds_alone": 3.9, "in_the_pure_crystal": 70}}}, "lowest_resonance": {"frequency_THz": 1.3}, "the_guest's_neighbours": [{"to": "4 As", "distance_Å": 2.72, "stretching_constant_eV_per_Å2": 7.7}], "Ga's_neighbours_in_the_pure_crystal": [{"to": "4 As", "distance_Å": 2.45, "stretching_constant_eV_per_Å2": 6.1}], "principal_stiffnesses_against_moving_that_atom_alone_eV_per_Å2": {"Gd": [10.6, 10.6, 10.6], "Ga in the pure crystal": [10.0, 10.0, 10.0]}}, "PBEsol": {"mean_conductivity_at_300_K_W_per_m_K": {"pure": 36.9, "1e17 per cm³": 36.7, "1e18 per cm³": 35.2, "1e19 per cm³": 28.8, "1e20 per cm³": 17.2, "1e21 per cm³": 7.7}, "defects_per_cm3_that_lower_it_by": {"a tenth": 2.8e+18, "half": 7.9e+19}, "with_1e20_defects_per_cm3": {"fall_at_300_K_percent": 53, "added_thermal_resistivity_at_300_K_m_K_per_kW": 31, "conductivity_at_300_K_with_part_of_the_scattering_W_per_m_K": {"the change of mass alone": 26.4, "the change of the bonds alone": 18.5}, "other_conductivities_W_per_m_K": {"at 200 K": {"pure": 61.0, "with_defects": 23.9}, "at 400 K": {"pure": 26.2, "with_defects": 13.6}, "at 600 K": {"pure": 16.1, "with_defects": 9.63}, "with boundaries that limit free paths to 20 nm, at 300 K": {"pure": 6.14, "with_defects": 4.63}, "with boundaries that limit free paths to 100 nm, at 300 K": {"pure": 13.6, "with_defects": 8.03}, "with boundaries that limit free paths to 1000 nm, at 300 K": {"pure": 25.8, "with_defects": 11.7}}, "below_which_half_of_the_heat_is_carried_by_relaxation_times_at_300_K": {"frequency_THz": {"pure": 1.6}, "free_path_nm": {"pure": 250}}, "mean_scattering_rates_of_phonons_at_300_K_per_ns": {"0.5 THz": {"by_the_defects": 0.36, "by_their_mass_alone": 0.023, "by_their_bonds_alone": 0.3, "in_the_pure_crystal": 1.9}, "1 THz": {"by_the_defects": 78, "by_their_mass_alone": 0.64, "by_their_bonds_alone": 13, "in_the_pure_crystal": 5.0}, "1.5 THz": {"by_the_defects": 68, "by_their_mass_alone": 15, "by_their_bonds_alone": 120, "in_the_pure_crystal": 11}, "2 THz": {"by_the_defects": 89, "by_their_mass_alone": 35, "by_their_bonds_alone": 89, "in_the_pure_crystal": 44}, "3 THz": {"by_the_defects": 51, "by_their_mass_alone": 17, "by_their_bonds_alone": 47, "in_the_pure_crystal": 70}, "4 THz": {"by_the_defects": 8.8, "by_their_mass_alone": 8.1, "by_their_bonds_alone": 5.3, "in_the_pure_crystal": 130}}}, "lowest_resonance": {"frequency_THz": 1.1}, "the_guest's_neighbours": [{"to": "4 As", "distance_Å": 2.72, "stretching_constant_eV_per_Å2": 7.4}], "Ga's_neighbours_in_the_pure_crystal": [{"to": "4 As", "distance_Å": 2.46, "stretching_constant_eV_per_Å2": 5.9}], "principal_stiffnesses_against_moving_that_atom_alone_eV_per_Å2": {"Gd": [10.0, 10.0, 10.0], "Ga in the pure crystal": [9.3, 9.3, 9.3]}}}, "agreement": "At 300 K, 1e20 of these defects per cm³ lower the mean conductivity by 53% in r²SCAN, 54% in HSE06 and 53% in PBEsol. So the methods roughly agree on the added resistivity, whose largest value is 1.23 times the smallest. Beside that of the Ga that it replaces, the guest's mean stiffness is 10% higher in r²SCAN, 6% higher in HSE06 and 8% higher in PBEsol. In every method the change of the bonds alone scatters more than that of mass. The lowest resonance is at 1.3 THz in r²SCAN, 1.3 THz in HSE06 and 1.1 THz in PBEsol.", "structure": {"host": {"cell_in_Å": {"r²SCAN": {"a": 5.672}, "HSE06": {"a": 5.667}, "PBEsol": {"a": 5.683}}, "sites_in_r²SCAN": [["Ga", "4a", 0.0, 0.0, 0.0], ["As", "4c", 0.25, 0.25, 0.25]], "starting_structure": "a measured one from the Crystallography Open Database"}, "the_guest's_place_in_r²SCAN_as_fractions_of_the_cell": [0.0, 0.0, 0.0], "nearby_atoms_in_r²SCAN_in_Å_from_the_guest_with_x_along_a_and_y_in_the_plane_of_a_and_b": [["Gd", 0.0, 0.0, 0.0], ["As", 1.58, 1.58, 1.58], ["As", -1.58, -1.58, 1.58], ["As", -1.58, 1.58, -1.58], ["As", 1.58, -1.58, -1.58], ["Ga", 2.89, 2.89, 0.01], ["Ga", -2.89, -2.89, 0.01], ["Ga", -2.89, 0.01, -2.89], ["Ga", -0.01, 2.89, -2.89], ["Ga", 2.89, 0.01, 2.89], ["Ga", -0.01, -2.89, 2.89], ["Ga", 2.89, -2.89, -0.01], ["Ga", 0.01, -2.89, -2.89], ["Ga", 2.89, -0.01, -2.89], ["Ga", -2.89, 2.89, -0.01], ["Ga", -2.89, -0.01, 2.89], ["Ga", 0.01, 2.89, 2.89]]}, "notes": {"on all the methods": ["These values are for this defect alone, spread at random, with no clusters or precipitates. The higher concentrations may be far more than the crystal can dissolve.", "The 4f electrons of Gd are held in the core, as many as Gd³⁺ has.", "Spin–orbit coupling is left out.", "In r²SCAN, the added resistivity at 1e20 per cm³ changes by 1.2% without the finest mesh of wavevectors, by relaxation times, and by 2.7% if the second neighbours' own force constants come from the strain alone.", "In the small supercell, one k-point leaves a force of up to 0.16 eV/Å in r²SCAN on the structure that was relaxed with several. So the defect feels its periodic images strongly there, and the other methods' differences from r²SCAN are less sure.", "The pure crystal's own force constants and scattering rates were calculated once beforehand, in 113 core-hours, which the runs below leave out."], "on r²SCAN": ["Left free, it lost some of the symmetry of r²SCAN's structure in the small supercell, but gained under 1 meV by that. The single k-point lacks that symmetry too and is the likely cause, so it was relaxed again with the symmetry held, and that is the structure used."], "on PBEsol": ["Left free, it lost some of the symmetry of r²SCAN's structure in the small supercell, but gained under 1 meV by that. The single k-point lacks that symmetry too and is the likely cause, so it was relaxed again with the symmetry held, and that is the structure used."]}, "run_times": ["r²SCAN relaxation in VASP, 4 runs (64 to 216 atoms): 209 to 894 s each on 32 vCPUs (AMD EPYC, Intel Xeon).", "r²SCAN relaxation in VASP (64 atoms): 79 s on 16 vCPUs (AMD EPYC).", "r²SCAN force constants in VASP (64 atoms): 879 s on 16 vCPUs (AMD EPYC).", "the change in the force constants, and the supercell's stability, 4 runs: 1 to 2 s each on 4 vCPUs (AMD EPYC, Intel Xeon).", "r²SCAN force constants in VASP, 2 runs (216 atoms): 1,466 to 1,810 s each on 32 vCPUs (AMD EPYC).", "the change in the force constants, matched between the supercells, 3 runs: 1 to 2 s each on 4 vCPUs (Intel Xeon).", "the T-matrix, and the Boltzmann equation in phono3py, 3 runs: 479 to 484 s each on 16 vCPUs (AMD EPYC, Intel Xeon).", "the scattering's phase shifts, for any resonances, 3 runs: 66 to 88 s each on 16 vCPUs (AMD EPYC, Intel Xeon).", "HSE06 relaxation in VASP (64 atoms): 399 s on 16 vCPUs (AMD EPYC).", "HSE06 force constants in VASP (64 atoms): 1,740 s on 16 vCPUs (AMD EPYC).", "PBEsol relaxation in VASP, 2 runs (64 atoms): 59 to 61 s each on 16 vCPUs (AMD EPYC, Intel Xeon).", "PBEsol force constants in VASP (64 atoms): 177 s on 16 vCPUs (Intel Xeon)."]}